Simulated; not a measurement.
{"formula": "Ca4P6O19", "space_group": "P-1", "property": "point defect", "of": {"defect": "interstitial Li"}, "method": {"name": "r²SCAN supercell at one k-point, searched from several starting structures in PBEsol, corrected for its size, and set against HSE06's band edges", "program": "VASP 6.6.1, with our DFT code for the band edges and the permittivity, and pydefect 0.10.1 for the correction"}, "notes": ["Charges from +1 to −1 were calculated, in a supercell of 116 atoms whose images lie 11.3 Å apart. There, at one mean-value k-point, away from Γ, VASP relaxed seven defect structures with PBEsol, and then, with r²SCAN, the best at each charge that the defect held. A relaxation stops, often at its first step in the second functional, once it is predicted to gain under 4 meV more in the first or 8 meV in the second, and that gain is counted. One that runs out of steps may have up to 50 meV left. The size correction (after Kumagai and Oba) uses a static permittivity of 6.1 to 10.7 by axis.", "Only its likeliest places were calculated, so a lower one may have been missed. Only the nearest neighbours are listed, so longer bonds may be left out. HSE06 often makes so wide a gap too narrow, by a few tenths of an eV or, in the widest, by over 2 eV, so levels may lie further from one edge or both than is given, and one just inside the true gap may be missed. The edges' error also passes into the formation energies of charged states, and of those with a shallow or localised carrier.", "The remaining notes are on the crystal's structure and ground state.", "The gap in r²SCAN is typically 20 to 30% too narrow, by our tests."], "caution": "Some of these results are doubtful; see the notes after them.", "structure": {"cell": {"a": 6.872, "b": 9.173, "c": 12.82, "alpha": 109.59, "beta": 99.91, "gamma": 91.63}, "sites": [["Ca", "2i", 0.0264, 0.1837, 0.1478], ["Ca", "2i", 0.0986, 0.6484, 0.3338], ["Ca", "2i", 0.1878, 0.0094, 0.6348], ["Ca", "2i", 0.3537, 0.8716, 0.1223], ["P", "2i", 0.125, 0.1875, 0.88], ["P", "2i", 0.2049, 0.6307, 0.6212], ["P", "2i", 0.2728, 0.0526, 0.3754], ["P", "2i", 0.2857, 0.4621, 0.0923], ["P", "2i", 0.3733, 0.3314, 0.5833], ["P", "2i", 0.465, 0.759, 0.8496], ["O", "2i", 0.0023, 0.1172, 0.9436], ["O", "2i", 0.0061, 0.7753, 0.2126], ["O", "2i", 0.0496, 0.5941, 0.6795], ["O", "2i", 0.1113, 0.0958, 0.2973], ["O", "2i", 0.1286, 0.4324, 0.1523], ["O", "2i", 0.1601, 0.7245, 0.5462], ["O", "2i", 0.1792, 0.9681, 0.4417], ["O", "2i", 0.2197, 0.2677, 0.6307], ["O", "2i", 0.2404, 0.35, 0.9652], ["O", "2i", 0.2891, 0.0892, 0.8369], ["O", "2i", 0.2887, 0.477, 0.5504], ["O", "2i", 0.3066, 0.8138, 0.9163], ["O", "2i", 0.3355, 0.6204, 0.0943], ["O", "2i", 0.3502, 0.1336, 0.1202], ["O", "2i", 0.3892, 0.2156, 0.4635], ["O", "2i", 0.3902, 0.7255, 0.7181], ["O", "2i", 0.4241, 0.6185, 0.3492], ["O", "2i", 0.4378, 0.9725, 0.3201], ["O", "2i", 0.4901, 0.4047, 0.1422]], "relaxed_in": "r²SCAN", "starting_structure": "a calculated one from the Materials Project"}, "values": {"host_band_gap_eV": 7.43, "stable_charges": [1], "further_charges_may_be_stable": true, "transition_levels": [], "formation_energy_with_fermi_level_at_valence_band_top_eV": {"+1": -2.78}, "formation_energy_with_fermi_level_in_mid_gap_eV": 0.94, "growth_for_these_energies": {"favours_the_defect": "most", "chemical_potentials_from_elements_at_0_K_eV": {"Li": -2.75}, "in_equilibrium_with": ["elemental P", "solid Ca₂P₂O₇", "solid CaP₂O₆", "solid LiCaP₃O₉"]}}, "ground_state": {"method": "r²SCAN", "program": "our DFT code", "energy_above_hull_meV_per_atom": 1, "magnetic_order": "none"}, "notes_on_the_results": {"notes": ["Aligned by the mean electrostatic potential, HSE06's valence-band top lies 0.83 eV below r²SCAN's, and its conduction-band bottom 0.35 eV above r²SCAN's, whose gap is 6.26 eV with the supercell's settings. Unless it is said below, a deep level stays put while those edges move, so its depth changes by that edge's shift.", "At a charge of +1, it has 5 O at 2.02 to 2.36 Å. At a charge of −1, it has 4 O at 1.99 to 2.15 Å, and one P atom has moved 1.2 Å off its site.", "From its element at 0 K, whatever else that would form, it costs 2.75 eV less.", "At a charge of −1 the defect has more electrons than its kind usually holds. The extra electrons may be trapped on the host's atoms beside it, and no run shows whether they would be lower if trapped far away.", "A charge more negative than 0 would be unusual for this defect, and isn't counted. Whether a charge more negative than +1 is stable isn't known, since that turns on an energy that this method can't give.", "These numbers aren't settled, and are only for information. With the Fermi level at the valence-band top, the formation energy came out at 3.41 eV at a charge of 0 and 6.47 eV at −1. Counted from the valence-band top, the runs put the level (+1/−1) at 4.63 eV.", "O₂ is taken as no richer than at 1000 K and 1 bar, and all else is at 0 K. With the Fermi level less than 2.78 eV above the valence-band top its energy is below zero, so it would form until it had pushed the Fermi level back."], "on_the_method": {"known_error": "This sort of defect wasn't checked systematically, but donors' levels deeper than 0.1 eV were 0.4 eV from measured ones on average, and anion vacancies' 0.6 eV; formation energies were 0.5 eV off for Schottky and Frenkel pairs, nearly all in halides, and a like calculation of neutral oxygen vacancies was 0.8 eV off."}}, "run_times": {"this_property": ["Our DFT code, r²SCAN single point (58 atoms, 18 k-points): 13 s on 16 vCPUs (AMD EPYC).", "Our DFT code, HSE06 single point with band energies (58 atoms, 12 k-points, bands at 1 k-point): 4.4 min on 32 vCPUs (AMD EPYC).", "Our DFT code, r²SCAN single point with band energies (58 atoms, 36 k-points, bands at 4 k-points): 26 s on 16 vCPUs (AMD EPYC).", "Our DFT code, r²SCAN DFPT Γ-point phonons, permittivity and Born charges with their ground state (58 atoms, 18 k-points, further k-points of its own for the field's response): 5.6 min on 16 vCPUs (AMD EPYC).", "pydefect, finite-size charge corrections, 7 runs: 2 to 3 s each on 4 vCPUs (AMD EPYC), summing to 17 s.", "Its runs, timed or not, include those on the perfect crystal, and any on an element, but not those behind its hull of competing phases."]}}